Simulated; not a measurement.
{"formula": "MgZn7O8", "space_group": "Cm", "property": "band gap under pressure", "method": {"name": "r²SCAN, from cells of slightly less and more volume with the shape and atoms relaxed, at 0 K", "program": "dft", "known_error": "In our tests of r²SCAN on nine mostly stiff crystals without moments, the gap's dE/d ln V was on average 1.0 eV from the measured one and its dE/dP 7 meV per GPa, though a soft crystal's error per GPa can be many times that."}, "notes": ["The remaining notes are on the crystal's structure and ground state.", "The gap of an oxide of Zn, Cd, In or tetravalent Sn in r²SCAN is often half the real one."], "structure": {"cell": {"a": 10.398, "b": 6.478, "c": 7.649, "beta": 132.82}, "sites": [["Mg", "2a", 0, 0, 0], ["Zn", "2a", 0.0854, 0, 0.6678], ["Zn", "2a", 0.5023, 0, 0.0019], ["Zn", "2a", 0.5832, 0, 0.6656], ["Zn", "4b", 0.2499, 0.2514, 0.4994], ["Zn", "4b", 0.3349, 0.2482, 0.167], ["O", "2a", 0.1894, 0, 0.9999], ["O", "2a", 0.2754, 0, 0.6672], ["O", "2a", 0.6926, 0, 0.0006], ["O", "2a", 0.775, 0, 0.6682], ["O", "4b", 0.0245, 0.2493, 0.166], ["O", "4b", 0.441, 0.2505, 0.5001]], "relaxed_in": "r²SCAN", "starting_structure": "an ordered model of a disordered alloy, made by putting other elements into a structure from the Materials Project or the Crystallography Open Database and relaxing it with the learned potential PET-OMat"}, "values": {"gap_slope_with_pressure_meV_per_GPa": 12.7, "gap_slope_with_log_volume_eV": -1.86, "least_direct_gap_slope_with_log_volume_eV": null, "hydrostatic_bulk_modulus_GPa": 147}, "ground_state": {"method": "r²SCAN", "program": "dft", "energy_above_hull_meV_per_atom": 12, "band_gap_eV": 1.54, "magnetic_order": "none"}, "notes_on_the_results": {"notes": ["With 2% less and more volume (steps of 0.02 in ln V), and the shape and atoms relaxed, the pressure changes by +3.06 and −2.81 GPa, which is a bulk modulus of 147 GPa. Each 1% of volume changes a by 0.35%, b by 0.33% and c by 0.33%, and the angles too.", "The r²SCAN gap changes by +37 meV when squeezed and by −37 meV when stretched, so dE/d ln V is −1.86 eV and dE/dP is 12.7 meV per GPa.", "The least direct gap is given no slope, since the cell folds the bands of a smaller one."]}, "run_times": {"this_property": ["r²SCAN relaxation in a fixed cell, 7 runs (16 atoms, 192 k-points): from 12 s (3 steps) to 36 s (4 steps) on 16 vCPUs, summing to 2.4 min.", "r²SCAN single point with band energies, 3 runs (16 atoms, 45 k-points): from 22 s (bands at 46 k-points) to 24 s (bands at 59 k-points) on 4 vCPUs (AMD EPYC), summing to 70 s.", "Together these used 43 vCPU-minutes."]}}